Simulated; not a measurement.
{"formula": "CuGaSe2", "space_group": "I-42d", "property": "sound speeds, the Debye temperature, and rough estimates of the thermal conductivity", "method": {"name": "Christoffel's equation for sound, starting from the crystal as relaxed in LAK", "program": "VASP 6.6.1", "run_in": "LAK", "by_quantity": ["Debye temperature, longitudinal speed of sound, transverse speed of sound: LAK, from the elastic constants"], "in_general": "The elastic constants, from strained cells in the ground state's own method, give the speeds and the Debye temperature. Cahill's model gives the conductivity of a glass, and Slack's formula a rough one for the crystal, with no scattering calculated and the anharmonicity guessed from Poisson's ratio. In our test on 51 measured crystals, with r²SCAN's elastic constants, Slack's was typically off by a factor of 2.6, either way. The ground state's own program gives the stresses. Our own scripts fit the elastic constants to them, and apply the published formulas."}, "values": {"longitudinal_sound_speed_of_a_polycrystal_in_km/s": 4.56, "shear_sound_speed_of_a_polycrystal_in_km/s": 2.53, "Debye_mean_of_the_sound_speeds_in_km/s": 2.79, "highest_sound_speed_in_any_direction_in_km/s": 4.89, "lowest_sound_speed_in_any_direction_in_km/s": 1.98, "acoustic_impedance_of_a_polycrystal_in_MRayl": 24.0, "Debye_temperature_from_the_elastic_constants_in_K": 292, "least_lattice_thermal_conductivity_at_300_K_by_Cahill's_model_in_W/(m_K)": 0.62, "lattice_thermal_conductivity_at_300_K_by_Slack's_formula_in_W/(m_K)": 5.1}, "structure": {"cell": {"a": 5.717, "c": 11.252}, "sites": [["Cu", "4a", 0, 0, 0], ["Ga", "4b", 0, 0, 0.5], ["Se", "8d", 0.2502, 0.25, 0.125]], "relaxed_in": "LAK", "starting_structure": "a measured one from the Crystallography Open Database"}, "notes_on_the_results": {"notes": ["Sound, from the elastic constants by VASP's LAK: in a polycrystal 4.56 km/s lengthwise and 2.53 in shear, from a bulk modulus of 64.1 GPa, a shear modulus of 33.8 GPa and a density of 5.26 g/cm³. Its acoustic impedance is 24.0 MRayl.", "The three waves' speeds in km/s are 4.20, 2.97 and 2.96 along a; 4.17, 2.97 and 2.97 along c. Over all directions they range from 1.98 to 4.89.", "Debye temperature: 292 K, from a mean speed of 2.79 km/s, which is over the single crystal's directions and weights the slowest waves most.", "Cahill's model gives 0.62 W/(m K) at 300 K for the conductivity that its lattice would have as a glass, which is roughly the least that it could have.", "Slack's formula gives 5.1 W/(m K) at 300 K, for 8 atoms in the primitive cell and a Grüneisen parameter of 1.63, which is only guessed from Poisson's ratio, 0.28. No scattering of phonons was calculated."]}, "run_times": {"this_calculation": ["The learned potential PET-OMat, finite-difference Hessian to precondition DFT's relaxation, 4 runs (8 atoms): 12 to 13 s each on 4 vCPUs (AMD EPYC), summing to 49 s.", "VASP, LAK relaxation in a fixed cell for the elastic constants, 4 runs (8 atoms, 288 k-points): from 6.2 min (4 steps) to 13 min (8 steps) on 16 vCPUs, summing to 41 min.", "Together these used 11 vCPU-hours."]}}